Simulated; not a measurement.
{"series": "Core levels after adsorption of Pt(MeCp)Me3 on hydroxylated amorphous oxides", "what_changes": "the oxide", "about": "These values are gathered from the members' own records, and the series may have further members that aren't given here. A pair of members is compared in the methods that have both. The methods disagree on it if two put it in opposite orders, each by more than any stated margin, and it's otherwise too close to tell if one is within that margin. Signs are counted likewise. A percentage is null where the mean size is within the margin. Agreement between methods doesn't show that they're right.", "quantities": [{"quantity": "Pt 4f7/2 binding energy from the clean face's vacuum level, in eV", "methods_and_checks": ["Plane-wave PAW DFT in VASP 6.6.1, as the difference of total energies with and without a core hole, corrected on a surface for the hole's periodic images. Each functional takes the same structure, which r²SCAN+rVV10 in our DFT code relaxed, mostly from a learned potential's proposal. Each element's binding energies are tied to one measured line, so the functionals' agreement on their size shows little, and it's their changes between members that test them. The runs have a frozen core, and on our test molecules r²SCAN's 2p shifts of Al, Si, P and S were on average 6 to 7% larger than all-electron PySCF's, by up to 0.6 eV, and some metals' were off by as large a share or more. A small shift whose initial- and final-state parts nearly cancel can be off by a larger one. A member with unlike atoms of an element gives the sort that its note names. Unless the quantity names an element, that atom can be of another element from one member to the next, as the one that binds comes first. Outside metals each face has its own zero, its vacuum level, so a change of binding energy between faces includes that of their potentials, and spectra wouldn't show it as it stands. Members can differ in their site and coverage, and their own records have the known errors."], "members": [{"member": "amorphous Al₂O₃ with 7.2 OH per nm²", "note": "4f7/2 of Pt in Pt(MeCp)Me3 (which has no bond to the surface), bonded to 8 C; its sort is unchecked against measurements", "r²SCAN": 78.39, "HSE06": 78.39, "PBEsol": 78.04}, {"member": "amorphous InGaZnO₄ with 6.9 OH per nm²", "note": "4f7/2 of Pt in Pt(MeCp)Me3, bonded to 4 C, and to 2 O of the surface; its own record has a doubt; its sort is unchecked against measurements", "r²SCAN": 78.3, "HSE06": 78.39, "PBEsol": 77.88}], "agreement": {"margin": 0.1, "all methods": {"on_each_member's_sign": {"agree": 2, "disagree": 0}, "on_each_pair's_order": {"agree": 0, "disagree": 0, "too_close_to_tell": 1}}, "HSE06 against r²SCAN": {"on_each_member's_sign": {"agree": 2, "disagree": 0}, "on_each_pair's_order": {"agree": 0, "disagree": 0, "too_close_to_tell": 1}, "mean_difference": 0.045, "mean_absolute_difference_as_percent_of_the_mean_size": 0.1, "mean_absolute_difference_in_changes_between_members_as_percent_of_their_mean_size": null}, "PBEsol against r²SCAN": {"on_each_member's_sign": {"agree": 2, "disagree": 0}, "on_each_pair's_order": {"agree": 0, "disagree": 0, "too_close_to_tell": 1}, "mean_difference": -0.385, "mean_absolute_difference_as_percent_of_the_mean_size": 0.5, "mean_absolute_difference_in_changes_between_members_as_percent_of_their_mean_size": null}}}, {"quantity": "shift from free Pt(MeCp)Me3's Pt bonded to 8 C, in eV", "methods_and_checks": ["Plane-wave PAW DFT in VASP 6.6.1, as the difference of total energies with and without a core hole, corrected on a surface for the hole's periodic images. Each functional takes the same structure, which r²SCAN+rVV10 in our DFT code relaxed, mostly from a learned potential's proposal. Each element's binding energies are tied to one measured line, so the functionals' agreement on their size shows little, and it's their changes between members that test them. The runs have a frozen core, and on our test molecules r²SCAN's 2p shifts of Al, Si, P and S were on average 6 to 7% larger than all-electron PySCF's, by up to 0.6 eV, and some metals' were off by as large a share or more. A small shift whose initial- and final-state parts nearly cancel can be off by a larger one. A member with unlike atoms of an element gives the sort that its note names. Unless the quantity names an element, that atom can be of another element from one member to the next, as the one that binds comes first. Outside metals each face has its own zero, its vacuum level, so a change of binding energy between faces includes that of their potentials, and spectra wouldn't show it as it stands. Members can differ in their site and coverage, and their own records have the known errors."], "members": [{"member": "amorphous Al₂O₃ with 7.2 OH per nm²", "note": "4f7/2 of Pt in Pt(MeCp)Me3 (which has no bond to the surface), bonded to 8 C; counted from free Pt(MeCp)Me3's Pt bonded to 8 C; its sort is unchecked against measurements", "r²SCAN": -0.6, "HSE06": -0.61, "PBEsol": -0.66}, {"member": "amorphous InGaZnO₄ with 6.9 OH per nm²", "note": "4f7/2 of Pt in Pt(MeCp)Me3, bonded to 4 C, and to 2 O of the surface; counted from free Pt(MeCp)Me3's Pt bonded to 8 C; its own record has a doubt; its sort is unchecked against measurements", "r²SCAN": -0.69, "HSE06": -0.6, "PBEsol": -0.82}], "agreement": {"margin": 0.1, "all methods": {"on_each_member's_sign": {"agree": 2, "disagree": 0}, "on_each_pair's_order": {"agree": 0, "disagree": 0, "too_close_to_tell": 1}}, "HSE06 against r²SCAN": {"on_each_member's_sign": {"agree": 2, "disagree": 0}, "on_each_pair's_order": {"agree": 0, "disagree": 0, "too_close_to_tell": 1}, "mean_difference": 0.04, "mean_absolute_difference_as_percent_of_the_mean_size": 7.8, "mean_absolute_difference_in_changes_between_members_as_percent_of_their_mean_size": null}, "PBEsol against r²SCAN": {"on_each_member's_sign": {"agree": 2, "disagree": 0}, "on_each_pair's_order": {"agree": 0, "disagree": 0, "too_close_to_tell": 1}, "mean_difference": -0.095, "mean_absolute_difference_as_percent_of_the_mean_size": 14.7, "mean_absolute_difference_in_changes_between_members_as_percent_of_their_mean_size": null}}}, {"quantity": "C 1s binding energy from the clean face's vacuum level, in eV", "methods_and_checks": ["Plane-wave PAW DFT in VASP 6.6.1, as the difference of total energies with and without a core hole, corrected on a surface for the hole's periodic images. Each functional takes the same structure, which r²SCAN+rVV10 in our DFT code relaxed, mostly from a learned potential's proposal. Each element's binding energies are tied to one measured line, so the functionals' agreement on their size shows little, and it's their changes between members that test them. The runs have a frozen core, and on our test molecules r²SCAN's 2p shifts of Al, Si, P and S were on average 6 to 7% larger than all-electron PySCF's, by up to 0.6 eV, and some metals' were off by as large a share or more. A small shift whose initial- and final-state parts nearly cancel can be off by a larger one. A member with unlike atoms of an element gives the sort that its note names. Unless the quantity names an element, that atom can be of another element from one member to the next, as the one that binds comes first. Outside metals each face has its own zero, its vacuum level, so a change of binding energy between faces includes that of their potentials, and spectra wouldn't show it as it stands. Members can differ in their site and coverage, and their own records have the known errors."], "members": [{"member": "amorphous Al₂O₃ with 7.2 OH per nm²", "note": "1s of C in Pt(MeCp)Me3 (which has no bond to the surface), bonded to H, 2 C and Pt; its sort is unchecked against measurements", "r²SCAN": 289.33, "HSE06": 289.42, "PBEsol": 289.39}, {"member": "amorphous InGaZnO₄ with 6.9 OH per nm²", "note": "1s of C in Pt(MeCp)Me3, bonded to H and 2 C, and to Zn of the surface; its own record has a doubt; its sort is unchecked against measurements", "r²SCAN": 288.84, "HSE06": 288.9, "PBEsol": 288.92}], "agreement": {"margin": 0.1, "all methods": {"on_each_member's_sign": {"agree": 2, "disagree": 0}, "on_each_pair's_order": {"agree": 1, "disagree": 0}}, "HSE06 against r²SCAN": {"on_each_member's_sign": {"agree": 2, "disagree": 0}, "on_each_pair's_order": {"agree": 1, "disagree": 0}, "mean_difference": 0.075, "mean_absolute_difference_as_percent_of_the_mean_size": 0.0, "mean_absolute_difference_in_changes_between_members_as_percent_of_their_mean_size": 6.1}, "PBEsol against r²SCAN": {"on_each_member's_sign": {"agree": 2, "disagree": 0}, "on_each_pair's_order": {"agree": 1, "disagree": 0}, "mean_difference": 0.07, "mean_absolute_difference_as_percent_of_the_mean_size": 0.0, "mean_absolute_difference_in_changes_between_members_as_percent_of_their_mean_size": 4.1}}}, {"quantity": "shift from free Pt(MeCp)Me3's C bonded to H, 2 C and Pt, in eV", "methods_and_checks": ["Plane-wave PAW DFT in VASP 6.6.1, as the difference of total energies with and without a core hole, corrected on a surface for the hole's periodic images. Each functional takes the same structure, which r²SCAN+rVV10 in our DFT code relaxed, mostly from a learned potential's proposal. Each element's binding energies are tied to one measured line, so the functionals' agreement on their size shows little, and it's their changes between members that test them. The runs have a frozen core, and on our test molecules r²SCAN's 2p shifts of Al, Si, P and S were on average 6 to 7% larger than all-electron PySCF's, by up to 0.6 eV, and some metals' were off by as large a share or more. A small shift whose initial- and final-state parts nearly cancel can be off by a larger one. A member with unlike atoms of an element gives the sort that its note names. Unless the quantity names an element, that atom can be of another element from one member to the next, as the one that binds comes first. Outside metals each face has its own zero, its vacuum level, so a change of binding energy between faces includes that of their potentials, and spectra wouldn't show it as it stands. Members can differ in their site and coverage, and their own records have the known errors."], "members": [{"member": "amorphous Al₂O₃ with 7.2 OH per nm²", "note": "1s of C in Pt(MeCp)Me3 (which has no bond to the surface), bonded to H, 2 C and Pt; counted from free Pt(MeCp)Me3's C bonded to H, 2 C and Pt (the one at 289.97 eV in r²SCAN, 1.43, 1.43 and 2.33 Å from its heavy neighbours); its sort is unchecked against measurements. Of its like atoms that share a line, only the one with the hole gives the shift. They differ in the gas, so a step to another member can include a change of atom.", "r²SCAN": -0.64, "HSE06": -0.65, "PBEsol": -0.7}, {"member": "amorphous InGaZnO₄ with 6.9 OH per nm²", "note": "1s of C in Pt(MeCp)Me3, bonded to H and 2 C, and to Zn of the surface; counted from free Pt(MeCp)Me3's C bonded to H, 2 C and Pt (the one at 290.27 eV in r²SCAN, 1.41, 1.43 and 2.33 Å from its heavy neighbours); its own record has a doubt; its sort is unchecked against measurements", "r²SCAN": -1.43, "HSE06": -1.45, "PBEsol": -1.46}], "agreement": {"margin": 0.1, "all methods": {"on_each_member's_sign": {"agree": 2, "disagree": 0}, "on_each_pair's_order": {"agree": 1, "disagree": 0}}, "HSE06 against r²SCAN": {"on_each_member's_sign": {"agree": 2, "disagree": 0}, "on_each_pair's_order": {"agree": 1, "disagree": 0}, "mean_difference": -0.015, "mean_absolute_difference_as_percent_of_the_mean_size": 1.4, "mean_absolute_difference_in_changes_between_members_as_percent_of_their_mean_size": 1.3}, "PBEsol against r²SCAN": {"on_each_member's_sign": {"agree": 2, "disagree": 0}, "on_each_pair's_order": {"agree": 1, "disagree": 0}, "mean_difference": -0.045, "mean_absolute_difference_as_percent_of_the_mean_size": 4.3, "mean_absolute_difference_in_changes_between_members_as_percent_of_their_mean_size": 3.8}}}, {"quantity": "shift from free Pt(MeCp)Me3's C bonded to 3 H and Pt, in eV", "methods_and_checks": ["Plane-wave PAW DFT in VASP 6.6.1, as the difference of total energies with and without a core hole, corrected on a surface for the hole's periodic images. Each functional takes the same structure, which r²SCAN+rVV10 in our DFT code relaxed, mostly from a learned potential's proposal. Each element's binding energies are tied to one measured line, so the functionals' agreement on their size shows little, and it's their changes between members that test them. The runs have a frozen core, and on our test molecules r²SCAN's 2p shifts of Al, Si, P and S were on average 6 to 7% larger than all-electron PySCF's, by up to 0.6 eV, and some metals' were off by as large a share or more. A small shift whose initial- and final-state parts nearly cancel can be off by a larger one. A member with unlike atoms of an element gives the sort that its note names. Unless the quantity names an element, that atom can be of another element from one member to the next, as the one that binds comes first. Outside metals each face has its own zero, its vacuum level, so a change of binding energy between faces includes that of their potentials, and spectra wouldn't show it as it stands. Members can differ in their site and coverage, and their own records have the known errors."], "members": [{"member": "amorphous Al₂O₃ with 7.2 OH per nm²", "note": "1s of C in Pt(MeCp)Me3 (which has no bond to the surface), bonded to 3 H and Pt; counted from free Pt(MeCp)Me3's C bonded to 3 H and Pt; its sort is unchecked against measurements", "r²SCAN": -0.55, "HSE06": -0.54, "PBEsol": -0.61}, {"member": "amorphous InGaZnO₄ with 6.9 OH per nm²", "note": "1s of C in Pt(MeCp)Me3, bonded to 3 H and Pt; counted from free Pt(MeCp)Me3's C bonded to 3 H and Pt; its own record has a doubt; its sort is unchecked against measurements", "r²SCAN": -0.42, "HSE06": -0.37, "PBEsol": -0.52}], "agreement": {"margin": 0.1, "all methods": {"on_each_member's_sign": {"agree": 2, "disagree": 0}, "on_each_pair's_order": {"agree": 0, "disagree": 0, "too_close_to_tell": 1}}, "HSE06 against r²SCAN": {"on_each_member's_sign": {"agree": 2, "disagree": 0}, "on_each_pair's_order": {"agree": 1, "disagree": 0}, "mean_difference": 0.03, "mean_absolute_difference_as_percent_of_the_mean_size": 6.2, "mean_absolute_difference_in_changes_between_members_as_percent_of_their_mean_size": 30.8}, "PBEsol against r²SCAN": {"on_each_member's_sign": {"agree": 2, "disagree": 0}, "on_each_pair's_order": {"agree": 0, "disagree": 0, "too_close_to_tell": 1}, "mean_difference": -0.08, "mean_absolute_difference_as_percent_of_the_mean_size": 16.5, "mean_absolute_difference_in_changes_between_members_as_percent_of_their_mean_size": 30.8}}}, {"quantity": "shift from free Pt(MeCp)Me3's C bonded to 3 C and Pt, in eV", "methods_and_checks": ["Plane-wave PAW DFT in VASP 6.6.1, as the difference of total energies with and without a core hole, corrected on a surface for the hole's periodic images. Each functional takes the same structure, which r²SCAN+rVV10 in our DFT code relaxed, mostly from a learned potential's proposal. Each element's binding energies are tied to one measured line, so the functionals' agreement on their size shows little, and it's their changes between members that test them. The runs have a frozen core, and on our test molecules r²SCAN's 2p shifts of Al, Si, P and S were on average 6 to 7% larger than all-electron PySCF's, by up to 0.6 eV, and some metals' were off by as large a share or more. A small shift whose initial- and final-state parts nearly cancel can be off by a larger one. A member with unlike atoms of an element gives the sort that its note names. Unless the quantity names an element, that atom can be of another element from one member to the next, as the one that binds comes first. Outside metals each face has its own zero, its vacuum level, so a change of binding energy between faces includes that of their potentials, and spectra wouldn't show it as it stands. Members can differ in their site and coverage, and their own records have the known errors."], "members": [{"member": "amorphous Al₂O₃ with 7.2 OH per nm²", "note": "1s of C in Pt(MeCp)Me3 (which has no bond to the surface), bonded to 3 C and Pt; counted from free Pt(MeCp)Me3's C bonded to 3 C and Pt; its sort is unchecked against measurements", "r²SCAN": -0.74, "HSE06": -0.75, "PBEsol": -0.81}, {"member": "amorphous InGaZnO₄ with 6.9 OH per nm²", "note": "1s of C in Pt(MeCp)Me3, bonded to 3 C; counted from free Pt(MeCp)Me3's C bonded to 3 C and Pt; its own record has a doubt; its sort is unchecked against measurements", "r²SCAN": -1.65, "HSE06": -1.65, "PBEsol": -1.71}], "agreement": {"margin": 0.1, "all methods": {"on_each_member's_sign": {"agree": 2, "disagree": 0}, "on_each_pair's_order": {"agree": 1, "disagree": 0}}, "HSE06 against r²SCAN": {"on_each_member's_sign": {"agree": 2, "disagree": 0}, "on_each_pair's_order": {"agree": 1, "disagree": 0}, "mean_difference": -0.005, "mean_absolute_difference_as_percent_of_the_mean_size": 0.4, "mean_absolute_difference_in_changes_between_members_as_percent_of_their_mean_size": 1.1}, "PBEsol against r²SCAN": {"on_each_member's_sign": {"agree": 2, "disagree": 0}, "on_each_pair's_order": {"agree": 1, "disagree": 0}, "mean_difference": -0.065, "mean_absolute_difference_as_percent_of_the_mean_size": 5.4, "mean_absolute_difference_in_changes_between_members_as_percent_of_their_mean_size": 1.1}}}, {"quantity": "shift from free Pt(MeCp)Me3's C bonded to 3 H and C, in eV", "methods_and_checks": ["Plane-wave PAW DFT in VASP 6.6.1, as the difference of total energies with and without a core hole, corrected on a surface for the hole's periodic images. Each functional takes the same structure, which r²SCAN+rVV10 in our DFT code relaxed, mostly from a learned potential's proposal. Each element's binding energies are tied to one measured line, so the functionals' agreement on their size shows little, and it's their changes between members that test them. The runs have a frozen core, and on our test molecules r²SCAN's 2p shifts of Al, Si, P and S were on average 6 to 7% larger than all-electron PySCF's, by up to 0.6 eV, and some metals' were off by as large a share or more. A small shift whose initial- and final-state parts nearly cancel can be off by a larger one. A member with unlike atoms of an element gives the sort that its note names. Unless the quantity names an element, that atom can be of another element from one member to the next, as the one that binds comes first. Outside metals each face has its own zero, its vacuum level, so a change of binding energy between faces includes that of their potentials, and spectra wouldn't show it as it stands. Members can differ in their site and coverage, and their own records have the known errors."], "members": [{"member": "amorphous Al₂O₃ with 7.2 OH per nm²", "note": "1s of C in Pt(MeCp)Me3 (which has no bond to the surface), bonded to 3 H and C; counted from free Pt(MeCp)Me3's C bonded to 3 H and C; its sort is unchecked against measurements", "r²SCAN": -1.18, "HSE06": -1.18, "PBEsol": -1.24}, {"member": "amorphous InGaZnO₄ with 6.9 OH per nm²", "note": "1s of C in Pt(MeCp)Me3, bonded to 3 H and C; counted from free Pt(MeCp)Me3's C bonded to 3 H and C; its own record has a doubt; its sort is unchecked against measurements", "r²SCAN": -1.1, "HSE06": -1.07, "PBEsol": -1.16}], "agreement": {"margin": 0.1, "all methods": {"on_each_member's_sign": {"agree": 2, "disagree": 0}, "on_each_pair's_order": {"agree": 0, "disagree": 0, "too_close_to_tell": 1}}, "HSE06 against r²SCAN": {"on_each_member's_sign": {"agree": 2, "disagree": 0}, "on_each_pair's_order": {"agree": 0, "disagree": 0, "too_close_to_tell": 1}, "mean_difference": 0.015, "mean_absolute_difference_as_percent_of_the_mean_size": 1.3, "mean_absolute_difference_in_changes_between_members_as_percent_of_their_mean_size": null}, "PBEsol against r²SCAN": {"on_each_member's_sign": {"agree": 2, "disagree": 0}, "on_each_pair's_order": {"agree": 0, "disagree": 0, "too_close_to_tell": 1}, "mean_difference": -0.06, "mean_absolute_difference_as_percent_of_the_mean_size": 5.3, "mean_absolute_difference_in_changes_between_members_as_percent_of_their_mean_size": null}}}]}